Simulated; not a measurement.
{"formula": "MnNiSb", "space_group": "F-43m", "property": "the elastic constants, and the bulk, shear and Young's moduli, in HSE06", "method": {"name": "small strains in HSE06, starting from the crystal as relaxed in HSE06", "program": "dft", "run_in": "HSE06", "in_general": "The crystal is relaxed in HSE06, with D3 dispersion if its ground state is in HSE06+D3 or has layers, chains or molecules, and strained slightly along each independent direction, in its magnetic order. Each cell's atoms are relaxed on a coarse k-mesh, and r²SCAN's change of stress on a fine one corrects for that, except in magnetic, correlated or nearly gapless insulators. The moduli are Hill's means at 0 K. The DFT code relaxes the crystal and each strained cell's atoms, and gives the stresses. Our own scripts combine them and fit the constants."}, "caution": "Some of these results are doubtful; see the notes after them.", "structure": {"cell": {"a": 5.931}, "sites": [["Mn", "4a", 0, 0, 0], ["Ni", "4c", 0.25, 0.25, 0.25], ["Sb", "4b", 0.5, 0.5, 0.5]], "relaxed_in": "HSE06", "starting_structure": "a measured one from the Crystallography Open Database"}, "values": {"bulk_modulus_in_HSE06_in_GPa": 102, "shear_modulus_in_HSE06_in_GPa": 49, "Young's_modulus_in_HSE06_in_GPa": 127}, "notes_on_the_results": {"notes": ["The DFT code strained the relaxed crystal in HSE06. Its largest moment is 4.16 μB. Its stresses are corrected for a coarse k-mesh by runs of r²SCAN. r²SCAN has next to no gap there, so that correction is rough. HSE06 is poor for d metals. In a magnetic alloy or element, HSE06 has several states of the d orbitals, and one of lower symmetry may lie below this one. In our tests in HSE06 one did in four of eight such metals, by 0.04 to 0.21 eV per atom.", "Elastic constants in GPa (atoms relaxed under strains of about 2%): C₁₁ = 165, C₁₂ = 71.0, C₄₄ = 50.2.", "A polycrystal, by Hill's mean: bulk modulus 102 GPa, shear modulus 48.9 GPa, Young's modulus 127 GPa, Poisson's ratio 0.29.", "With 729 k-points on the coarse mesh in place of 432, the bulk and shear moduli are 103 and 52.1 GPa, and single strains' stiffnesses move by up to 9%.", "Held at the hybrid's lattice and not its own, and with its atoms relaxed, r²SCAN gives a bulk modulus of 100 GPa and a shear modulus of 53.4 GPa."], "on_the_method": {"caveats": ["The DFT code strained the relaxed crystal in HSE06. Its largest moment is 4.16 μB. Its stresses are corrected for a coarse k-mesh by runs of r²SCAN.", "With 729 k-points on the coarse mesh in place of 432, the bulk and shear moduli are 103 and 52.1 GPa, and single strains' stiffnesses move by up to 9%.", "r²SCAN has next to no gap there, so that correction is rough. HSE06 is poor for d metals. In a magnetic alloy or element, HSE06 has several states of the d orbitals, and one of lower symmetry may lie below this one. In our tests in HSE06 one did in four of eight such metals, by 0.04 to 0.21 eV per atom."]}}, "run_times": {"this_calculation": ["r²SCAN relaxation in a fixed cell for the elastic constants, 3 runs (3 atoms, 18×18×18 k-mesh, spin-polarised): from 10 s (1 step) to 2.1 min (4 steps) on 16 vCPUs (AMD EPYC), summing to 3.9 min.", "HSE06 relaxation in a fixed cell for the elastic constants, 3 runs (3 atoms, 432 k-points, spin-polarised): from 32 s (1 step) to 3.6 min (4 steps) on 16 vCPUs (AMD EPYC), summing to 7.0 min.", "r²SCAN single point for the elastic constants, 6 runs (3 atoms, spin-polarised): from 13 s (432 k-points) to 57 s (9×9×9 k-mesh) on 4 vCPUs, summing to 3.4 min.", "r²SCAN single point for the elastic constants, 2 runs (3 atoms, 18×18×18 k-mesh, spin-polarised): 50 to 51 s each on 16 vCPUs (AMD EPYC).", "HSE06 single point for the elastic constants, 2 runs (3 atoms, 9×9×9 k-mesh, spin-polarised): 2.0 to 3.0 min each on 16 vCPUs.", "Together these used 4.9 vCPU-hours."]}}